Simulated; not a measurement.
{"material": "amorphous Si₇₃Al₂₇ oxynitride with 73% N", "nominal_atomic_percent": {"Al": 11.41, "N": 42.15, "O": 15.59, "Si": 30.85}, "how_its_cells_were_made": "The learned potential PET-MAD-S 1.6 cooled 6 melts of about 98 atoms (starting temperature 3900 to 4200 K) at 85 to 93 K/ps, with its pressure corrected to DFT's, to 45% of their starting temperature, and then to 300 K in a few ps. VASP, in r²SCAN+rVV10 without spin, then relaxed each glass's atoms and volume at 0 K. Springs kept the hot anions from pairing. So fast a quench leaves more disorder than a real glass has, and the composition may really crystallise or unmix.", "cell": "Number 3 of 6. One cell's values scatter about the glass's.", "atoms_in_the_cell": {"Al": 11, "N": 41, "O": 15, "Si": 30}, "structure": {"method": "A learned potential's quench, last relaxed in r²SCAN+rVV10 by our DFT code.", "cubic_cell_side_angstrom": 10.292, "positions_angstrom": {"Al": [[1.42, 1.17, 8.85], [3.58, 5.27, 4.82], [2.11, 0.92, 1.66], [9.63, 1.92, 1.16], [8.98, 2.3, 6.98], [1.91, 3.2, 10.22], [1.51, 6.47, 6.52], [6.43, 4.23, 7.15], [7.64, 9.0, 1.87], [5.75, 4.97, 10.11], [4.47, 10.08, 5.0]], "N": [[9.39, 6.42, 4.56], [0.58, 4.87, 6.54], [8.91, 6.49, 0.64], [7.5, 5.52, 6.45], [7.28, 7.94, 3.42], [3.06, 2.05, 9.3], [3.81, 8.91, 6.27], [9.13, 1.14, 2.9], [8.47, 1.41, 10.08], [5.87, 1.79, 9.67], [1.42, 0.1, 6.19], [3.77, 7.4, 0.0], [3.24, 6.42, 7.19], [5.73, 9.2, 1.29], [7.33, 2.75, 7.86], [7.06, 0.01, 7.91], [3.41, 4.0, 6.28], [3.56, 1.41, 4.95], [8.95, 3.46, 5.14], [4.9, 6.6, 4.91], [9.63, 8.82, 2.11], [0.87, 8.1, 7.06], [0.28, 2.44, 7.92], [0.85, 6.33, 2.17], [7.39, 4.18, 0.02], [6.99, 5.14, 3.8], [0.95, 1.48, 0.4], [0.92, 4.52, 3.83], [2.3, 3.71, 1.66], [9.88, 9.14, 4.64], [8.01, 8.38, 6.1], [2.06, 4.52, 8.88], [9.7, 9.83, 8.16], [4.44, 4.01, 3.53], [4.04, 1.56, 1.68], [8.55, 0.94, 5.76], [8.0, 8.97, 10.29], [2.18, 9.57, 8.72], [9.91, 3.84, 1.25], [1.47, 0.42, 3.29], [0.92, 8.02, 10.2]], "O": [[5.78, 3.35, 5.66], [6.94, 2.41, 3.63], [5.08, 4.67, 8.4], [6.3, 6.74, 10.22], [2.97, 9.7, 1.07], [5.25, 6.61, 2.19], [4.18, 9.56, 3.4], [2.0, 6.59, 4.78], [9.67, 4.76, 9.0], [5.8, 7.41, 7.39], [6.15, 10.27, 5.29], [4.7, 3.76, 0.69], [8.22, 7.09, 8.4], [4.8, 1.63, 7.18], [0.99, 2.33, 5.14]], "Si": [[4.48, 7.34, 6.42], [3.85, 3.34, 2.13], [6.12, 1.41, 8.03], [0.9, 4.53, 2.13], [7.35, 7.1, 7.04], [0.58, 4.12, 8.08], [10.18, 9.53, 6.32], [6.06, 3.74, 4.02], [8.3, 10.21, 9.19], [5.13, 7.63, 0.89], [8.27, 5.14, 4.97], [8.62, 7.98, 4.49], [6.08, 6.68, 3.62], [8.41, 1.91, 4.25], [10.18, 10.03, 3.2], [7.86, 7.36, 9.92], [1.91, 1.05, 4.82], [9.0, 4.83, 0.19], [2.37, 9.24, 7.0], [0.58, 8.71, 8.7], [3.38, 4.84, 7.81], [4.45, 10.07, 1.94], [7.39, 2.62, 9.66], [0.67, 6.21, 3.86], [4.21, 2.56, 5.97], [0.41, 3.79, 5.24], [2.61, 8.54, 10.18], [4.37, 2.11, 10.26], [10.23, 7.46, 1.24], [7.39, 10.01, 6.23]]}}, "density": {"method": "The volume that VASP's r²SCAN+rVV10 gave after the learned potential's quench.", "known_error": "It was 4% from the measured density (root mean square) in 45 oxide glasses and dense films.", "g_per_cm3": 2.98}, "thermal_conductivity": {"method": "Calculated by the harmonic theory of Allen and Feldman, in r²SCAN+rVV10 without spin, by our plane-wave PAW DFT code. That relaxed the cell's atoms again at its volume, to 0.003 eV/Å, and found its force constants by perturbation theory, at 500 eV and Γ. They were interpolated to 4×4×4 wavevectors, with the long-ranged forces of the Born charges. A mode's diffusivity sums its couplings to the others by the heat flux, and we gave that sum's delta function a Gaussian's standard deviation of 1.8 meV, which is four spacings of the lower half of the modes. The modes have Bose–Einstein statistics, and the structure is frozen at every temperature. Anharmonicity, the long free paths of sound waves, any electrons' heat and a film's interfaces are left out.", "known_error": "It usually reads low, and it failed its check on films. For about 55 bulk oxide glasses at room temperature, it gave a median 0.8 of the measured value, and 0.65 to 1.1 for eight in ten. About a quarter of those were measured as diffusivities, which we multiplied by our own heat capacities. For 19 oxide and nitride films the median was 0.8 too, but that range was 0.5 to 1.6, and it predicted the changes between one laboratory's films no better than assuming none. In–Zn and In–Ga–Zn oxides read 0.45 to 0.75, and no oxide of Hf or Zr could be checked. Other temperatures are nearly unchecked, and the cold values can be much lower still, as Si₃N₄'s was at 100 K.", "cautions": ["Some of these results are doubtful; see the notes after them."], "at_300_k_w_per_m_k": 1.32, "along_x_y_and_z_at_300_k_w_per_m_k": [1.41, 1.24, 1.3], "by_temperature_w_per_m_k": {"100 K": 0.489, "150 K": 0.79, "200 K": 1.02, "250 K": 1.19, "300 K": 1.32, "400 K": 1.49, "500 K": 1.59, "600 K": 1.65}, "notes_on_the_results": {"cautions": ["In this cell, halving or doubling the Gaussian changes the value at 100 K by 12%."]}}, "dielectric_response": {"method": "Perturbation theory in r²SCAN+rVV10 by our DFT code, on a shifted 2×2×2 mesh, with the ions' part from the harmonic modes at Γ. One soft mode can dominate that part in a cell.", "known_error": "These weren't themselves checked against measurements. In 356 oxide cells both constants were a median 2% above those of a method in VASP, whose static constant erred by about 25% against measured oxides. That one was 1.6 to 1.8 times too high for five of nine films with much La or Zr, and only 0.4 to 0.6 of the four highest measured constants, those of Nb₂O₅, SrTa₂O₆, LaLuO₃ and a bismuth borate.", "electronic_dielectric_constant": 3.71, "static_dielectric_constant": 8.77, "mean_born_charges_e": {"Al": 2.85, "N": -2.37, "O": -2.03, "Si": 3.21}}, "run_times": ["r²SCAN+rVV10 relaxation, perturbation theory with a field and Allen–Feldman sums in our DFT code (97 atoms): 339 s on 16 vCPUs (AMD EPYC)."]}